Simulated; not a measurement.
{"step": "Si3H8* → SiH3SiH2* + SiH3*", "covered_by": "Si*, 20 in the cell, or 12.6 a nm²", "face": "MnP-type RhSi(011)", "about": "Part of a network of reactions for the thermal atomic layer deposition of RhSi on itself. The slab was cut from the crystal at rev-vdW-DF2's lattice (a = 5.570, b = 3.107, c = 6.393 Å), and is 7.0 Å thick, with its lowest 50% of atoms held and Si outermost. In rev-vdW-DF2 it had the lowest surface energy of 38 endings of 9 low-index faces that aren't polar, each in its smallest cell, at chemical potentials midway between those of the film's equilibria with its two neighbouring solids. In rev-vdW-DF2's tests of this slab with Cl, CO and an adatom, a finer k-mesh than the energies' moved an energy of adsorption by up to 0.02 eV (1.2%), and more held layers by 0.05 eV (3.8%), where the percentages are of those energies' mean size. The film is taken to be this form of the crystal, though it may grow in another, or be amorphous.", "method": "Plane-wave PAW DFT in our DFT code. rev-vdW-DF2 made the structures and vibrations, from starts that learned potentials proposed, and r²SCAN+rVV10, optB88-vdW and RPBE are single points on those structures. optB88-vdW is close kin to rev-vdW-DF2, so their agreement shows little. RPBE has no dispersion, so it binds large fragments too weakly, to the slab and to each other. A star marks what is adsorbed. Energies are electronic, with no zero-point energy unless they say so. PET-MAD ran with D3 dispersion. The slab is Rh48Si48, with its lowest 48 atoms held, in a cell of 1.58 nm² by 27.5 Å, with a dipole correction. Its k-mesh is 2×2 shifted for structures and 2×2 shifted for energies, which are extrapolated from a Gaussian smearing of 0.2 eV. Each energy had a search for lower electronic states. rev-vdW-DF2's also tested for a magnet, and the other methods have spin only where it found one. In a bond or a structure the slab's atoms are marked (s) and the layer's (l), and z is from the slab's highest atom under the layer alone. Atoms count as bonded within 1.22 times the sum of their covalent radii plus 0.1 Å, and hollows of different stacking aren't told apart. Wavenumbers are with the slab held still, so by the reduced mass the stretch of a bond to one of its atoms is too low, by up to about half where that atom is much the lighter. The layer is held still too, so the stretch of a heavy atom's bond to one of its light atoms can be several times too low. The layer serves as the surface. Its atoms stay near their places in the lowest arrangement found in which all touch the slab, and none of the slab's moves by over about 1.8 Å. Each energy is taken against that layer alone. Whatever the equation names is added to the whole layer. Whether such a layer would form, or last at a process's temperature, isn't tested here. Each reactant and product is at its lowest found, in a cell of its own with the whole layer. But Si3H8* was sought by landing the free molecule, so a lower form may lie behind a barrier. A path may pass through such a form, and the values still count from the given one.", "the_layer_alone_in_rev-vdW-DF2": {"copies_by_their_bonds": {"Si to 2 Rh and 1 Si": 8, "Si to 1 Rh and 1 Si": 7, "Si to 1 Si": 3, "Si to 2 Rh": 1, "Si to 1 Rh and 2 Si": 1}, "contacts_of_bonding_length_between_copies": {"Si–Si": 27}}, "search": "The learned potential PET-MAD began 18 scans and 40 guesses with the bonds half made, and refined the lowest. DFT tried 3 of its lowest paths, and a lower one may exist. Moves between sites are taken to be faster than the step.", "known_errors": ["Against 15 barriers of small molecules on Ru, Rh, Ir and NiAl, derived from measurements (three are those of functionals that match molecular beams, one of them RPBE), the mean absolute error was 0.41 eV (46% of the mean size) in rev-vdW-DF2, 0.50 (55%) in r²SCAN+rVV10, 0.35 (39%) in optB88-vdW and 0.16 (18%) in RPBE. On average rev-vdW-DF2 put the 7 from the gas 0.56 eV (77%) too low, the 5 splittings on the surface 0.29 eV (31%) too low and the 3 recombinations 0.28 eV (22%) too high. In rev-vdW-DF2, 29 differences between them of over 0.2 eV (0.87 on average) were 58% off, and 86% had the right sign. So rev-vdW-DF2 missed our pass mark (0.2 eV and 25%, with differences under 50% off and 85% right in sign). RPBE met it. Trends between faces are barely tested. No measured case had a halogen, a precursor or a large ligand, or was on Mo or a silicide.", "That check is of clean faces. Among spectators only two values were checked, water's binding among O on Ru and CO's barrier to burning among O on Rh (with 0.44 of a layer, against the measured 0.5), and the mean absolute error was 0.18 eV (20% of the mean size) in rev-vdW-DF2, 0.33 (37%) in r²SCAN+rVV10, 0.18 (21%) in optB88-vdW and 0.27 (30%) in RPBE. These are too few for a pass.", "A lower arrangement may exist. A fragment that is no step's reactant has seldom had such a start.", "Of 161 random states and tops on covered faces, a search twice as long from another seed found one lower by over 0.1 eV for 29 (18%), by 1.12 eV at most, and only a higher one for 25. It found one for 1 of the 2 that had none.", "In 14 random cases with no spin in the narrower cells, VASP's r²SCAN+rVV10 gave the saddles' heights over their two ends within 0.008 eV of this program's on average (1.0% of their mean size), and 0.04 eV at worst."], "outcome": "The top is a saddle that was converged on DFT's forces, with a negative curvature along its mode. DFT relaxations from its two sides gave the structures before and after it. Those could stop at 0.05 eV/Å, so either may be a shelf and no true minimum.", "top_above_the_reactants_eV": {"covered": {"rev-vdW-DF2": 0.74, "r²SCAN+rVV10": 0.71, "optB88-vdW": 0.85, "RPBE": 0.96, "range": "0.25 eV, 31% of their mean size (0.14 eV without RPBE)"}}, "top_above_the_free_molecule_eV": {"covered": {"rev-vdW-DF2": 0.15, "r²SCAN+rVV10": 0.15, "optB88-vdW": 0.15, "RPBE": 1.3, "range": "1.15 eV, 263% of their mean size (0.00 eV without RPBE)", "signs": "agree"}}, "top_above_the_products_eV": {"covered": {"rev-vdW-DF2": 1.73, "r²SCAN+rVV10": 1.91, "optB88-vdW": 1.81, "RPBE": 1.97, "range": "0.24 eV, 13% of their mean size (0.18 eV without RPBE)"}}, "reaction_energy_eV": {"covered": {"rev-vdW-DF2": -0.99, "r²SCAN+rVV10": -1.2, "optB88-vdW": -0.97, "RPBE": -1.01, "range": "0.23 eV, 22% of their mean size (0.23 eV without RPBE)", "signs": "agree"}, "clean": {"rev-vdW-DF2": -1.73, "r²SCAN+rVV10": -1.83, "optB88-vdW": -1.73, "RPBE": -1.62}}, "rates": {"about": "By transition-state theory, at kT/h over the highest in free energy of the top and the two sides, with no tunnelling, diffusion or count of equivalent paths. Where two fragments meet, a constant is per site, and is to be multiplied by both coverages. The adsorbate's atoms vibrate harmonically on a rigid slab, with imaginary modes and those under 50 cm⁻¹ raised to that, which understates the entropy of what is loosely bound. They leave out the layer's own vibrations and the entropy of its arrangements.", "°C": [200, 300, 400], "forward": {"rev-vdW-DF2_zero_point_change_to_the_top_eV": -0.07, "rev-vdW-DF2_prefactor_over_the_top_at_300_°C_per_s": "8.6e+11", "log10_rate_constant_per_s": {"rev-vdW-DF2": [4.8, 6.0, 6.9], "r²SCAN+rVV10": [5.1, 6.3, 7.1], "optB88-vdW": [3.6, 5.1, 6.1], "RPBE": [2.4, 4.1, 5.3], "range": [2.7, 2.2, 1.8], "range_without_RPBE": [1.5, 1.2, 1.0]}}, "backward": {"rev-vdW-DF2_zero_point_change_to_the_top_eV": -0.06, "rev-vdW-DF2_prefactor_over_the_top_at_300_°C_per_s": "1.1e+12", "log10_rate_constant_per_s": {"rev-vdW-DF2": [-5.8, -2.6, -0.4], "r²SCAN+rVV10": [-7.7, -4.3, -1.8], "optB88-vdW": [-6.7, -3.4, -1.1], "RPBE": [-8.3, -4.8, -2.2], "range": [2.5, 2.2, 1.8], "range_without_RPBE": [1.9, 1.7, 1.4]}}, "from_the_gas": {"about": "Of an ideal gas that is trapped at every collision, and then either leaves or takes this step, on 15 sites a nm².", "collisions_per_site_and_s_at_10_Pa": [8400.0, 7600.0, 7000.0], "log10_chance_per_collision": {"rev-vdW-DF2": [-6.0, -5.6, -5.3], "r²SCAN+rVV10": [-6.0, -5.6, -5.3], "optB88-vdW": [-6.0, -5.6, -5.3], "RPBE": [-18.2, -15.7, -13.9], "range": [12.2, 10.1, 8.6], "range_without_RPBE": [0.0, 0.0, 0.0]}}}, "in_rev-vdW-DF2": {"apart": {"Si3H8*": "no bond to the slab", "SiH3SiH2*": "Si to 1 Si", "SiH3*": "Si to 1 Si"}, "along_the_path": {"before": {"eV_against_the_top_on_the_structures_mesh": -0.69, "parting_Si5–Si8_Å": 2.35, "bonded": "no bond to the slab"}, "top": {"eV_against_the_top_on_the_structures_mesh": 0.0, "parting_Si5–Si8_Å": 2.59, "bonded": "Si to 1 Si (×2)"}, "after": {"eV_against_the_top_on_the_structures_mesh": -1.46, "parting_Si5–Si8_Å": 4.51, "bonded": "Si to 1 Si (×2)"}}, "at_the_top": {"bonds_to_the_slab_Å": {"Si5–Si(l)": [2.59], "Si8–Si(l)": [2.81]}, "own_bonds_Å": {"Si1–H2": 1.5, "Si1–H3": 1.49, "Si1–H4": 1.5, "Si1–Si5": 2.35, "Si5–H6": 1.51, "Si5–H7": 1.52, "Si5–Si8": 2.59, "Si8–H9": 1.49, "Si8–H10": 1.49, "Si8–H11": 1.51}, "bader_charge_e": 0.01, "bader_charges_e": {"Si1": 1.93, "Si5": 1.15, "Si8": 1.97}, "work_function_eV": {"the_layer_alone": 4.66, "with_it": 4.61}, "wavenumbers_cm-1": "254i 46 60 71 89 101 109 137 188 256 313 398 421 455 464 550 581 627 671 736 841 878 904 908 917 1928 1991 2029 2122 2123 2138 2152 2158", "structure_Å": "Si1 0.00 0.00 4.85; H2 -0.13 1.40 5.35; H3 -0.48 -0.94 5.91; H4 -0.89 -0.14 3.66; Si5 2.22 -0.42 4.22; H6 3.17 -0.06 5.34; H7 2.41 -1.92 4.19; Si8 2.78 1.93 3.28; H9 4.20 1.66 2.91; H10 2.63 2.77 4.51; H11 1.60 2.02 2.35; Si(l) 2.33 -0.79 1.67; Si(l) 3.35 4.19 1.72"}}, "notes": ["Si3H8* is bound differently on the clean face (Si to 1 Rh and 1 Si; H to 1 Rh (×2); H to 1 Si (×2); Si to 1 Rh), so the two faces' values are of unlike states.", "Si3H8* is taken as it lands from the gas, with no full bond from its Si to the slab. A form with one may be much lower, and may be the one in which it lands on another face.", "The clean face's top is no saddle.", "In RPBE the reactant lies above the free molecule at this structure, so barriers and rates from that state mean little there."], "doubts": ["Some of these results are doubtful; see the notes after them."], "notes_on_the_results": {"doubts": ["In rev-vdW-DF2 3 of 5 starts of Si3H8* on the clean face didn't stay as they were. The lowest of those became SiH3SiHSiH3* + H*, 0.37 eV below the given state, which may be short-lived.", "On PET-MAD 14 of 48 starts of Si3H8* on the clean face broke up, so it may split as it lands. Its state is only the lowest that stayed whole.", "In rev-vdW-DF2 1 of 5 starts of SiH3* on the clean face didn't stay as they were. The lowest of those became SiH2* + H*, 0.12 eV below the given state, which may be short-lived."]}, "run_times": ["a search for a fragment's layers with the learned potential PET-MAD (132 atoms): 6,828 s on 16 vCPUs (AMD EPYC).", "anneals by molecular dynamics, and relaxations with a learned potential, and not DFT (116 atoms): 104 s on one shared H100.", "relaxations with a learned potential, and not DFT (116 atoms): 1 s on one shared H100.", "rev-vdW-DF2 relaxation of a slab in our DFT code, 4 runs (116 atoms): 104 to 206 s each on 16 vCPUs (AMD EPYC).", "rev-vdW-DF2 single point on a slab in our DFT code, with a search for lower electronic states, 4 runs (116 to 127 atoms): 54 to 744 s each on 16 vCPUs (AMD EPYC, Intel Xeon).", "a search for a fragment's poses with the learned potential PET-MAD (127 atoms): 954 s on 16 vCPUs (Intel Xeon).", "a search for a step's saddles with the learned potential PET-MAD (127 atoms): 3,024 s on 16 vCPUs (Intel Xeon).", "rev-vdW-DF2 search for a saddle and its ends in our DFT code, with the learned potential PET-MAD choosing the steps (127 atoms): 4,246 s on 16 vCPUs (Intel Xeon).", "r²SCAN+rVV10 single point on a slab in our DFT code, with a search for lower electronic states, 2 runs (116 to 127 atoms): 153 to 269 s each on 16 vCPUs (AMD EPYC, Intel Xeon).", "optB88-vdW single point on a slab in our DFT code, with a search for lower electronic states, 2 runs (116 to 127 atoms): 109 to 161 s each on 16 vCPUs (Intel Xeon).", "RPBE single point on a slab in our DFT code, with a search for lower electronic states, 2 runs (116 to 127 atoms): 40 to 56 s each on 16 vCPUs (AMD EPYC, Intel Xeon).", "rev-vdW-DF2 force constants of an adsorbate by finite differences in our DFT code, 2 runs (127 atoms): 1,162 to 1,517 s each on 16 vCPUs (Intel Xeon)."]}